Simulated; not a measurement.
{"formula": "CaPt2ZnSi2", "space_group": "P-3m1", "property": "plasma frequency and Fermi velocity", "method": {"name": "r²SCAN", "program": "The DFT code and BoltzTraP2 26.3.1", "known_error": "In our tests on 28 metals, its plasma frequencies missed the measured ones by 13% in the median and were mostly too high, most of all in the magnets Fe and FeSn, at 1.7 and 2.6 times the measured."}, "notes": ["BoltzTraP2 interpolated the bands from 1680 irreducible k-points. The sums over the Fermi surface are at 300 K, without spin–orbit coupling. The plasma frequency is Drude's, unscreened. All electrons are taken to have one mean free path λ, which isn't calculated. Correlations that make electrons heavier are left out."], "structure": {"cell": {"a": 4.171, "c": 6.981}, "sites": [["Ca", "1a", 0, 0, 0], ["Pt", "2d", "1/3", "2/3", 0.3171], ["Zn", "1b", 0, 0, 0.5], ["Si", "2d", "1/3", "2/3", 0.7004]], "relaxed_in": "r²SCAN", "starting_structure": "a calculated one from the Alexandria database"}, "values": {"plasma_frequency_eV": 6.4, "rms_fermi_velocity_1e5_m_per_s": 9.96, "resistivity_times_mean_free_path_1e-16_ohm_m2": 12.4, "lowest_plasma_frequency_eV": 2.04, "highest_plasma_frequency_eV": 7.7, "resistivity_times_mean_free_path_along_best_axis_1e-16_ohm_m2": 8.67, "resistivity_times_mean_free_path_along_worst_axis_1e-16_ohm_m2": 84.7}, "ground_state": {"method": "r²SCAN", "program": "dft", "energy_above_hull_meV_per_atom": 82, "magnetic_order": "none"}, "notes_on_the_results": {"notes": ["The plasma frequency is 7.70 eV in the ab plane and 2.04 along c, with a root mean square of 6.40. On their own k-mesh, these sums have 0.28 states per eV and atom at the Fermi level.", "The resistivity times λ is 8.67 × 10⁻¹⁶ Ω m² in the ab plane and 84.7 along c, with a harmonic mean of 12.4."]}, "run_times": {"this_property": ["r²SCAN single point with band energies, 5 runs (6 atoms, 450 k-points): from 21 s (bands at 94 k-points) to 51 s (bands at 320 k-points) on 4 vCPUs (Intel Xeon), summing to 2.9 min.", "r²SCAN single point with band energies, 2 runs (6 atoms, 450 k-points): 10 s (bands at 604 k-points) and 15 s (bands at 1,680 k-points) on 16 vCPUs (AMD EPYC).", "BoltzTraP2, band interpolation and Boltzmann transport, 4 runs (6 atoms, 5 bands): from 9 s (231 irreducible k-points) to 22 s (1,680 irreducible k-points) on 4 vCPUs (AMD EPYC), summing to 52 s.", "Together these used 22 vCPU-minutes."]}}